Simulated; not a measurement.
{"formula": "BiNiSe", "space_group": "P2_13", "property": "shifts of the vibrations at Γ with pressure", "method": {"name": "harmonic modes at Γ, from force constants by perturbation theory in r²SCAN, in cells with 2% less and more volume, with the shape and atoms relaxed", "program": "The DFT code, with our own scripts for the modes and their slopes", "known_error": "In our only test on a metal, Sb, the slope was nearly twice the measured one, while in 14 insulators without moments, half of 62 measured slopes, all under 10 cm⁻¹ per GPa, were met within 0.4."}, "notes": ["A Grüneisen parameter is −d ln ν/d ln V, and a slope is that times the frequency over the bulk modulus, both at zero pressure and 0 K.", "In our tests, two codes' Grüneisen parameters differed by up to 0.15 for lines above 170 cm⁻¹, and mostly by up to 0.4 for those from 90 to 150, and none under 90 was compared. For a line near 90 cm⁻¹ that pressure softens fast, they were −5.9 and −4.4.", "In our tests on 20 non-magnetic metals in r²SCAN, 1.5 times the k-points along each axis changed the highest line's Grüneisen parameter by 3% or less in 18, and by 10 and 14% in the other two.", "The k-points can move a metal's low modes far: in our tests a denser mesh raised one by half in one metal, and made a large imaginary one real in another.", "The vibrations are calculated without spin–orbit coupling, which can shift them with such heavy atoms."], "caution": "Some of these results are doubtful; see the notes after them.", "values": {"highest_mode_slope_cm-1_per_GPa": 4.4, "highest_mode_gruneisen_parameter": 1.97, "least_gruneisen_parameter_of_modes_from_50_cm-1": 0.6, "modes": [{"frequency_cm-1": 69, "symmetry": "A", "allowed_in": "Raman", "gruneisen_parameter": 1.1, "slope_cm-1_per_GPa": 0.9, "kinetic_energy_and_motion": "Bi 87%"}, {"frequency_cm-1": 70, "symmetry": "T", "allowed_in": "Raman and infrared", "gruneisen_parameter": 0.6, "slope_cm-1_per_GPa": 0.5, "kinetic_energy_and_motion": "Bi 72%, Se 17%"}, {"frequency_cm-1": 78, "symmetry": "E", "allowed_in": "Raman", "gruneisen_parameter": 1.4, "slope_cm-1_per_GPa": 1.2, "kinetic_energy_and_motion": "Bi 89%"}, {"frequency_cm-1": 94, "symmetry": "T", "allowed_in": "Raman and infrared", "gruneisen_parameter": 1.4, "slope_cm-1_per_GPa": 1.5, "kinetic_energy_and_motion": "Bi 88%"}, {"frequency_cm-1": 125, "symmetry": "T", "allowed_in": "Raman and infrared", "gruneisen_parameter": 1.6, "slope_cm-1_per_GPa": 2.3, "kinetic_energy_and_motion": "Se 52%, Bi 37%"}, {"frequency_cm-1": 131, "symmetry": "E", "allowed_in": "Raman", "gruneisen_parameter": 1.4, "slope_cm-1_per_GPa": 2.0, "kinetic_energy_and_motion": "Se 78%, Ni 17%"}, {"frequency_cm-1": 153, "symmetry": "T", "allowed_in": "Raman and infrared", "gruneisen_parameter": 1.5, "slope_cm-1_per_GPa": 2.6, "kinetic_energy_and_motion": "Se 62%, Ni 26%"}, {"frequency_cm-1": 154, "symmetry": "A", "allowed_in": "Raman", "gruneisen_parameter": 1.1, "slope_cm-1_per_GPa": 1.8, "kinetic_energy_and_motion": "Se 60%, Ni 27%"}, {"frequency_cm-1": 166, "symmetry": "T", "allowed_in": "Raman and infrared", "gruneisen_parameter": 1.2, "slope_cm-1_per_GPa": 2.3, "kinetic_energy_and_motion": "Se 46%, Ni 36%, Bi 17%"}, {"frequency_cm-1": 177, "symmetry": "T", "allowed_in": "Raman and infrared", "gruneisen_parameter": 2.23, "slope_cm-1_per_GPa": 4.4, "kinetic_energy_and_motion": "Ni 56%, Se 40%; stretches Ni–Se"}, {"frequency_cm-1": 180, "symmetry": "A", "allowed_in": "Raman", "gruneisen_parameter": 1.41, "slope_cm-1_per_GPa": 2.8, "kinetic_energy_and_motion": "Ni 70%, Se 30%"}, {"frequency_cm-1": 186, "symmetry": "E", "allowed_in": "Raman", "gruneisen_parameter": 2.82, "slope_cm-1_per_GPa": 5.8, "kinetic_energy_and_motion": "Ni 74%, Se 21%; stretches Ni–Se"}, {"frequency_cm-1": 188, "symmetry": "T", "allowed_in": "Raman and infrared", "gruneisen_parameter": 2.48, "slope_cm-1_per_GPa": 5.2, "kinetic_energy_and_motion": "Ni 63%, Se 34%; stretches Ni–Se"}, {"frequency_cm-1": 198, "symmetry": "T", "allowed_in": "Raman and infrared", "gruneisen_parameter": 1.97, "slope_cm-1_per_GPa": 4.4, "kinetic_energy_and_motion": "Ni 75%, Se 20%; stretches Ni–Se"}], "bulk_modulus_GPa": 90}, "structure": {"cell": {"a": 6.219}, "sites": [["Bi", "4a", 0.1149, 0.1149, 0.1149], ["Ni", "4a", 0.7676, 0.7676, 0.7676], ["Se", "4a", 0.3746, 0.3746, 0.3746]], "relaxed_in": "r²SCAN", "starting_structure": "a calculated one from the Materials Project"}, "ground_state": {"method": "r²SCAN", "program": "dft", "energy_above_hull_meV_per_atom": 15, "magnetic_order": "none"}, "notes_on_the_results": {"notes": ["If it's really a metal, free electrons largely hide the infrared lines.", "A separate calculation of its harmonic spectrum, by frozen waves, found no imaginary mode at its own wavevectors."]}, "run_times": {"this_property": ["r²SCAN relaxation in a fixed cell, 3 runs (12 atoms, 432 k-points): from 16 s to 41 s (both of those: 3 steps) on 16 vCPUs, summing to 96 s.", "r²SCAN DFPT Γ-point phonons with their ground state, 3 runs (12 atoms, 432 k-points): 15 to 21 min each on 16 vCPUs (AMD EPYC), summing to 55 min.", "Together these used 15 vCPU-hours."]}}